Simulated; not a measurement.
{"formula": "Eu8In3", "space_group": "P-1", "property": "surface energy and work function", "of": {"face": "(0 1 0)", "termination": "half a plane of In, with Eu at 0.50 Å beneath it as cut"}, "method": {"name": "r²SCAN on a slab", "program": "dft"}, "notes": ["The cut leaves half of one plane on each side, and a face that ends in a whole plane can have very different values.", "The cut breaks 15.8 Eu–Eu (3.59 to 4.23 Å) and 14.7 Eu–In (3.33 to 4.25 Å) bonds per nm², for the two new faces together.", "The slab is bare and stoichiometric. A learned potential (PET-OMat) chose its cut and starting positions, from which r²SCAN relaxed it.", "The remaining notes are on the crystal's structure and ground state.", "r²SCAN puts Eu's filled 4f levels too high, which narrows the gap of a compound of divalent Eu or closes it, and its volume can be 5% too small.", "r²SCAN can choose the wrong magnetic order in a metal."], "caution": "Some of these results are doubtful; see the notes after them.", "values": {"surface_energy_J_per_m2": null, "work_function_eV": null}, "structure": {"cell": {"a": 9.758, "b": 9.796, "c": 9.919, "alpha": 98.97, "beta": 100.77, "gamma": 119.85}, "sites": [["Eu", "2i", 0.0417, 0.708, 0.1517], ["Eu", "2i", 0.0277, 0.6994, 0.7964], ["Eu", "2i", 0.1681, 0.1211, 0.3885], ["Eu", "2i", 0.1998, 0.4978, 0.6136], ["Eu", "2i", 0.2677, 0.1579, 0.7976], ["Eu", "2i", 0.3839, 0.3953, 0.1458], ["Eu", "2i", 0.4242, 0.7688, 0.3932], ["Eu", "2i", 0.4673, 0.0618, 0.1717], ["In", "1a", 0, 0, 0], ["In", "1h", 0.5, 0.5, 0.5], ["In", "2i", 0.1783, 0.8403, 0.5327], ["In", "2i", 0.3243, 0.6576, 1.0012]], "relaxed_in": "r²SCAN", "starting_structure": "a calculated one from the Materials Project", "slab": {"atoms": 88, "thickness_A": 16.3, "surface_cell": {"a": 9.92, "b": 19.52, "gamma": 100.8}}}, "ground_state": {"method": "r²SCAN", "program": "dft", "energy_above_hull_meV_per_atom": 0, "magnetic_order": "ferromagnetic", "kind_of_order_is_decided_in_this_method": false}, "notes_on_the_results": {"notes": ["More than 3.5 Å below the face, neighbouring atoms move 0.7 Å against each other as the slab relaxes, so it may no longer be a piece of this crystal. So its figures are unreliable, and none is given as a value.", "The remaining notes are on the crystal's structure and ground state.", "The magnetic order is undecided, since the lowest states are too close to rank with confidence."], "on_the_method": {"known_error": "None applies, since it gives no value."}}, "run_times": {"this_property": ["The learned potential PET-OMat, first guess at the structure, which DFT may not use (22 atoms): 12 s on 4 vCPUs (AMD EPYC).", "The learned potential PET-OMat, screening and relaxations of candidate slabs, 3 runs (at most 96 atoms): from 92 s (1 face) to 5.1 min (14 faces) on 16 vCPUs, summing to 9.1 min.", "r²SCAN relaxation in a fixed cell, 4 runs (44 atoms, 16 k-points, spin-polarised, cell with vacuum): from 14 min (5 steps) to 31 min (15 steps) on 16 vCPUs (Intel Xeon), summing to 84 min.", "r²SCAN relaxation in a fixed cell, 2 runs (88 atoms, 8 k-points, spin-polarised, cell with vacuum): 18 min (9 steps) and 41 min (12 steps) on 32 vCPUs.", "r²SCAN single point, 6 runs (spin-polarised): from 4.2 min (22 atoms, 288 k-points) to 12 min (44 atoms, 36 k-points, cell with vacuum) on 16 vCPUs (Intel Xeon), summing to 49 min.", "r²SCAN single point, 4 runs (spin-polarised, cell with vacuum): from 11 min (44 atoms, 36 k-points) to 53 min (88 atoms, 18 k-points) on 32 vCPUs (Intel Xeon), summing to 90 min.", "Together these used 117 vCPU-hours.", "These runs were for 6 cuts of its faces together."]}}